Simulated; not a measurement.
{"formula": "Zr2TiRu3", "space_group": "P4/mmm", "property": "Mössbauer parameters", "of": {"nucleus": "99Ru"}, "method": {"name": "r²SCAN", "program": "dft", "known_error": "In our tests its isomer shifts missed 11 measured ones by 0.06 mm/s on average, of a range of 1.9."}, "notes": ["The parameters are for atoms at rest. Velocities are for the γ ray of 89.4 keV. The coupling is eQVzz, for the excited level's tabulated quadrupole moment Q of +231 mb (Stone, IAEA, INDC(NDS)-0833, 2021). A site's number counts its element's sites in the structure's order.", "The isomer shift is against Ru metal, from the density at the nucleus by a straight line that is fitted to the measured shifts of 11 sites. Four of those are complex ions, which we calculated in salts of our own choice. We haven't compared this nucleus's calculated couplings with measured ones."], "values": {"sites": {"Ru1": {"isomer_shift_mm_per_s": -0.01, "quadrupole_coupling_mm_per_s": 0.21, "Vzz_1e21_V_per_m2": 2.67, "asymmetry": 0, "Vzz_axis": "along c"}, "Ru2": {"isomer_shift_mm_per_s": -0.04, "quadrupole_coupling_mm_per_s": -0.08, "Vzz_1e21_V_per_m2": -1.07, "asymmetry": 0, "Vzz_axis": "along c (towards a neighbouring Ru)"}}, "mean_isomer_shift_mm_per_s": -0.03}, "structure": {"cell": {"a": 3.196, "c": 9.605}, "sites": [["Zr", "2g", 0, 0, 0.3282], ["Ti", "1a", 0, 0, 0], ["Ru", "1d", 0.5, 0.5, 0.5], ["Ru", "2h", 0.5, 0.5, 0.1554]], "relaxed_in": "r²SCAN", "starting_structure": "a calculated one from the Alexandria database"}, "ground_state": {"method": "r²SCAN", "program": "dft", "energy_above_hull_meV_per_atom": 37, "magnetic_order": "none"}, "notes_on_the_results": {"notes": ["At Ru1, a coarser mesh of k-points changes the quadrupole coupling by 0.01 mm/s.", "At Ru2, a coarser mesh of k-points changes the quadrupole coupling by 0.01 mm/s.", "By Löwdin's projections, Ru1's d orbitals hold 7.43 electrons, and dxy + dx²−y² − (dxz + dyz)/2 − dz² is +0.02, with z along the axis of Vzz; Ru2's d orbitals hold 7.43 electrons, and dxy + dx²−y² − (dxz + dyz)/2 − dz² is −0.02, with z along the axis of Vzz. These counts move charge from anions to cations, so they compare only between sites with like neighbours, and to about 0.03 electron. A positive imbalance makes Vzz more positive, but uneven p orbitals, which aren't counted, often outweigh it."]}, "run_times": {"this_property": ["r²SCAN single point with electric field gradients (6 atoms, 3,888 k-points): 14 s on 16 vCPUs (AMD EPYC).", "r²SCAN single point with electric field gradients (6 atoms, 1,960 k-points): 23 s on 4 vCPUs (AMD EPYC).", "r²SCAN single point (6 atoms, 968 k-points): 19 s on 4 vCPUs (AMD EPYC).", "Together these used 6.5 vCPU-minutes."]}}